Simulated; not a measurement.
{"material": "amorphous As₂₈Se₅₇Te₁₅", "family": "infrared chalcogenide glasses", "design": {"base": "Se", "second": "Te", "second_percent": 15, "third": "As", "third_percent": 28, "fourth": null, "fourth_percent": 0}, "nominal_atomic_percent": {"As": 28.0, "Se": 57.0, "Te": 15.0}, "method": "One cell of this glass, which learned potentials quenched from the melt and DFT then relaxed. One cell's values scatter about the glass's. The melts were cooled under a load, which was chosen to bring six trial glasses near their measured densities. So fast a quench leaves more disorder than a real glass has, and the composition may really crystallise or unmix. VASP then calculated the cells in r²SCAN+rVV10 at one k-point, without spin. A cell counts as relaxed if no force is over 0.15 eV/Å. A learned potential proposes how the ions follow a strain or a field, and directions in which it slides are pinned. That can leave one cell's modulus a fifth too high. The moduli are Voigt's averages, an upper bound. Neighbours are counted within 0.4 Å of the sum of their covalent radii but not across four-membered rings, and their means are over the atoms. The mean bond length averages each kind of bond's median. The formation energy is from the elements' crystals and molecules, whose runs had their own cutoff and k-meshes, with no correction. The electrons' responses are plain r²SCAN's. The spectrum is of independent electrons on a finer mesh, with the empty bands raised by HSE06's shift. Tauc's line is fitted where α is 100,000 to 400,000 per cm. The index is at 1550 nm, from that spectrum alone. The index leaves out the defects' absorption, below the Tauc gap or under 0.25 eV in r²SCAN. A nearly gapless cell's index can be a fifth from the others'.", "check_against_measurements": {"summary": "Against measurements on chalcogenide films and glasses, this method's mean error, and its root-mean-square error in a change, were: density 3% low and 4% (32 cases, and 1 with no value); Young's modulus 14% low and 20% (32 cases); index 7% high and 11% (18 cases); dielectric constant κ 4% high and 24% (8 cases, and 2 with no value); Tauc gap 22% low and 29% (27 cases). Over amorphous materials of all sorts, they were 1% high and 2% for 50 bond lengths, and 1% high and 13% for 53 coordination numbers. Between like materials the Tauc gap did no better than predicting no change. There were too few cases to judge dielectric constant κ. No formation energy or thermal conductivity was compared.", "properties": {"density": {"bar": "met", "least_change_taken_as_resolved": "10%"}, "Young's modulus": {"bar": "missed, with an error in a change of 20%, against a bar of 13% and 44% for predicting no change", "least_change_taken_as_resolved": "22%"}, "refractive index": {"bar": "missed, with an error in a change of 11%, against a bar of 3.5% and 22% for predicting no change", "least_change_taken_as_resolved": "13%"}, "mean bond length": {"bar": "missed, with an error in a change of 2.7% among films, against a bar of 2% and 22% for predicting no change", "least_change_taken_as_resolved": "4%"}, "mean coordination number": {"bar": "missed, with an error in a change of 13% (15% among films), against a bar of 10% and 69% for predicting no change", "least_change_taken_as_resolved": "17%"}}, "failed": {"Tauc gap, between like materials": "an error in a change of 29%, against a bar of 9% and 24% for predicting no change"}}, "atoms_in_the_cell": {"As": 28, "Se": 57, "Te": 15}, "density_g_per_cm3": 4.628, "youngs_modulus_gpa": 15.287, "mean_coordination": 2.3, "mean_bond_length_angstrom": 2.469, "formation_energy_ev_per_atom": 0.018, "refractive_index": 3.032, "tauc_gap_ev": 1.258, "bulk_modulus_gpa": 12.326, "shear_modulus_gpa": 5.91, "hse06_gap_between_levels_at_gamma_ev": 0.32, "failures": ["It gave no response to a field. Its gap in r²SCAN is under 0.25 eV, which is too narrow for a finite field."], "structure_from_the_learned_potential": {"cubic_cell_side_angstrom": 14.551, "positions_angstrom": {"As": [[6.317, 4.683, 9.071], [3.269, 13.734, 0.221], [13.684, 4.842, 4.376], [12.591, 7.155, 0.658], [13.528, 7.401, 7.287], [9.856, 6.834, 9.486], [10.011, 13.418, 11.768], [0.288, 2.72, 13.276], [4.319, 10.293, 13.714], [13.809, 4.819, 12.481], [13.431, 9.83, 4.578], [9.049, 8.853, 1.982], [6.511, 5.203, 2.031], [3.338, 14.337, 4.803], [4.15, 6.71, 3.603], [13.532, 13.417, 5.804], [2.551, 10.733, 2.134], [10.564, 11.535, 3.127], [9.761, 13.91, 5.758], [7.775, 7.134, 5.445], [14.134, 4.12, 8.503], [1.212, 1.491, 1.822], [7.836, 1.792, 1.71], [4.31, 2.131, 8.105], [1.974, 2.13, 10.146], [9.374, 4.022, 4.232], [10.487, 8.279, 12.618], [3.193, 10.085, 10.088]], "Se": [[2.674, 3.08, 13.223], [6.559, 14.174, 6.303], [3.728, 8.628, 8.215], [12.05, 4.943, 2.683], [2.597, 8.143, 4.756], [0.946, 9.179, 10.223], [8.766, 5.749, 2.671], [9.066, 9.907, 4.146], [6.634, 8.76, 1.727], [14.429, 1.591, 11.188], [10.718, 6.284, 13.974], [3.678, 10.135, 4.22], [3.978, 4.581, 8.587], [9.781, 4.349, 9.841], [6.705, 2.423, 8.281], [0.774, 5.783, 7.205], [10.646, 13.21, 9.461], [0.158, 9.395, 6.573], [5.522, 13.368, 4.28], [9.366, 13.615, 3.372], [12.814, 0.458, 4.125], [9.725, 10.949, 0.884], [12.492, 6.863, 5.188], [12.285, 3.424, 7.013], [11.325, 0.779, 12.441], [8.98, 5.232, 6.313], [1.022, 2.295, 7.87], [6.321, 11.753, 10.81], [14.521, 5.875, 14.467], [6.593, 6.902, 0.279], [3.095, 8.859, 0.711], [0.935, 5.194, 2.762], [7.696, 8.306, 7.637], [8.104, 12.471, 6.757], [6.916, 14.052, 10.616], [3.507, 1.432, 2.161], [2.626, 11.865, 13.134], [13.292, 9.033, 13.732], [9.71, 2.982, 0.724], [0.172, 8.902, 2.718], [11.448, 12.193, 6.126], [8.506, 7.618, 11.281], [4.193, 1.907, 5.664], [0.418, 1.426, 4.224], [1.009, 5.554, 10.969], [0.071, 11.926, 4.234], [4.231, 8.732, 11.783], [2.609, 13.067, 6.776], [0.971, 13.798, 0.873], [2.886, 4.706, 3.987], [6.111, 4.384, 11.474], [4.465, 12.205, 1.727], [11.437, 11.556, 12.341], [12.31, 1.313, 8.036], [2.46, 14.306, 10.421], [7.362, 2.641, 3.927], [6.602, 3.406, 0.372]], "Te": [[9.898, 1.02, 8.909], [7.845, 10.914, 12.677], [13.618, 10.64, 1.125], [3.031, 5.524, 12.478], [12.075, 7.738, 10.569], [5.706, 9.831, 7.157], [7.68, 13.167, 14.436], [12.054, 2.289, 1.411], [14.269, 11.303, 9.503], [13.798, 12.443, 11.936], [4.217, 13.639, 8.674], [11.855, 14.289, 0.156], [5.552, 5.778, 5.604], [8.584, 3.832, 11.992], [6.01, 0.216, 12.887]]}}, "structure_relaxed_by_dft": {"cubic_cell_side_angstrom": 14.51, "positions_angstrom": {"As": [[6.429, 4.707, 8.777], [3.467, 13.489, 0.099], [13.089, 5.244, 4.935], [12.503, 6.944, 0.667], [13.544, 7.74, 7.55], [9.876, 6.941, 9.377], [10.248, 13.198, 12.028], [0.121, 2.445, 13.266], [4.274, 9.963, 13.812], [13.825, 4.64, 12.476], [13.426, 9.965, 4.64], [9.026, 9.115, 1.756], [6.387, 5.232, 1.854], [3.507, 14.174, 4.517], [3.811, 6.546, 3.492], [13.562, 13.402, 5.79], [2.262, 10.61, 2.12], [10.53, 11.842, 3.017], [9.887, 14.013, 5.882], [7.667, 7.232, 5.209], [14.003, 4.108, 8.4], [1.346, 1.387, 1.873], [7.532, 1.893, 1.511], [4.598, 2.021, 7.94], [2.013, 2.117, 10.178], [9.232, 4.095, 3.993], [10.439, 8.168, 12.652], [3.258, 9.772, 10.14]], "Se": [[2.56, 2.632, 13.346], [6.621, 14.274, 6.152], [3.827, 8.4, 8.222], [11.655, 5.121, 3.07], [2.441, 8.058, 4.768], [0.959, 8.996, 10.219], [8.641, 5.809, 2.42], [9.338, 9.94, 4.003], [6.598, 8.881, 1.687], [14.352, 1.552, 11.041], [10.692, 6.067, 13.823], [3.557, 9.995, 4.122], [4.031, 4.351, 8.329], [9.681, 4.399, 9.487], [6.956, 2.515, 7.877], [0.655, 5.934, 7.258], [10.781, 13.079, 9.689], [0.288, 9.603, 6.595], [5.728, 13.281, 4.147], [9.271, 13.847, 3.555], [12.821, 0.523, 4.152], [9.413, 11.376, 0.878], [12.141, 7.385, 5.616], [12.513, 3.099, 6.709], [11.467, 0.687, 12.618], [8.932, 5.357, 6.057], [1.26, 2.562, 7.879], [6.904, 12.12, 10.411], [14.279, 5.37, 0.166], [6.495, 7.084, 0.171], [2.561, 8.773, 0.578], [0.351, 5.228, 3.272], [7.675, 8.313, 7.446], [8.133, 12.674, 6.908], [7.322, 14.453, 10.553], [3.644, 1.252, 2.441], [3.134, 11.842, 12.783], [13.4, 8.708, 13.724], [9.592, 2.934, 0.643], [0.09, 8.851, 2.771], [11.457, 12.169, 6.088], [8.519, 7.535, 11.223], [4.01, 1.838, 5.564], [0.563, 1.265, 4.232], [1.278, 5.364, 11.182], [0.09, 12.021, 4.094], [4.256, 8.424, 11.866], [2.94, 12.68, 6.782], [1.122, 13.731, 0.728], [2.443, 4.627, 4.136], [6.132, 4.252, 11.111], [4.381, 11.93, 1.698], [11.764, 11.416, 12.712], [12.569, 1.129, 8.068], [2.237, 14.19, 10.213], [6.956, 2.809, 3.619], [6.5, 3.549, 0.049]], "Te": [[10.364, 1.083, 9.438], [7.285, 11.181, 12.753], [13.275, 10.422, 1.113], [3.024, 5.129, 12.961], [12.053, 7.783, 10.614], [5.648, 9.825, 7.162], [7.211, 13.574, 14.306], [11.824, 2.263, 1.588], [14.401, 11.236, 9.62], [14.087, 12.241, 12.129], [4.2, 13.469, 8.733], [11.975, 14.219, 0.455], [5.453, 5.807, 5.404], [8.627, 3.785, 11.687], [5.728, 0.483, 12.504]]}}, "run_times": ["melt and quench on a learned NEP in LAMMPS, and an anneal on PET-MAD-S 1.6, 6 runs (100 atoms): 1,005 to 1,396 s each on 4 vCPUs (AMD EPYC).", "r²SCAN+rVV10 relaxation in VASP, 6 runs (100 atoms): 525 to 1,674 s each on 16 vCPUs (AMD EPYC, Intel Xeon).", "r²SCAN response to a field in VASP, with no result, 2 runs: 107 to 159 s each on 16 vCPUs (AMD EPYC).", "r²SCAN+rVV10 elastic constants in VASP, 6 runs (100 atoms): 925 to 1,337 s each on 16 vCPUs (AMD EPYC).", "HSE06 levels in VASP, 4 runs (100 atoms): 219 to 444 s each on 16 vCPUs (AMD EPYC).", "r²SCAN optical spectrum in VASP, 4 runs (100 atoms): 406 to 1,677 s each on 16 vCPUs (AMD EPYC, Intel Xeon).", "r²SCAN response to a field in VASP, 2 runs (100 atoms): 2,557 to 4,727 s each on 16 vCPUs (AMD EPYC).", "r²SCAN+rVV10 force constants in VASP, 2 runs (100 atoms): 481 to 749 s each on 16 vCPUs (AMD EPYC, Intel Xeon)."]}